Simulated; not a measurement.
{"material": "amorphous SiO₂/largely crystalline HfO₂ with an oxide layer of 50% In and 50% Nd", "family": "dipole layers between amorphous silica and largely crystalline hafnia", "design": {"dopant": "Nd", "codopant": "In", "share": 50}, "added_cations_1e14_per_cm2": {"In": 3.63, "Nd": 3.63}, "method": "Learned potentials made this structure. NEP89 quenched the two films, and PET-MAD relaxed them, and then, with every mass set to 25 u, melted the middle of the stack at 5000 K, held it at 3200 K for 4.5 ps, cooled it to 1400 K in 9 ps and then to 100 K, and relaxed it. r²SCAN in our DFT code at 500 eV (PAW, Γ point, dipole correction) then relaxed it for up to 12 steps, towards 0.12 eV/Å. Atoms tagged 0 stayed where the potentials put them, and those tagged 2 moved as one body. The undoped stacks' and crystalline oxides' values were calculated beforehand in our DFT code, with the same PAW files. A threshold shift is the vacuum step of a blank, which is the same stack with a layer of HfO₂, less this stack's. The learned potential is poor for open 4f shells, so it melted La in place of Nd, and only the DFT relaxation tells the two apart. There Nd is trivalent, with its 4f electrons held in the core, so their levels are left out of the gap.", "check_against_measurements": "This method missed its check: for six elements, differences between mean shifts were 0.32 V off, where 0.25 was allowed and predicting no change gives 0.44. That supports a large change's direction, and not its size. The other quantities are unchecked. No measured shift was compared for In. No measured shift was compared for Nd.", "limits": "There is no silicon channel, gate metal or fixed charge, and the layer was put at the interface by hand. The potentials have no explicit long-range electrostatics. PET-MAD's energies favour large dipoles more than r²SCAN's do, so it probably exaggerates differences between layers. The slab's free faces can set its gap. The melt's height is fixed by an assumed volume for each oxide, which the added thickness mostly repeats.", "note": "This is one small glass. Its step scatters from glass to glass by 0.6 to 1.2 V, depending on the layer, so only the mean of many is a prediction. A state's shares are as our DFT code divides it among the atoms, and another division would give other shares.", "caution": "Some of these results are doubtful; see the notes after them.", "zero_of_the_shifts": "The blank only adds HfO₂ to HfO₂, which should shift nothing, yet its vacuum step lies 0.26 ± 0.05 V from that of the stack with no layer, for an unknown cause. So the zero of these shifts is unsure by about that much, and those from the blank were mostly more negative than the measured ones.", "threshold_shift_of_all_cells_V": {"mean": -0.443, "standard_error": 0.072, "cells": 127, "mean_from_the_stack_with_no_layer": -0.181}, "r2SCAN": {"vacuum_step_hafnia_less_silica_eV": -0.779, "slab_gap_eV": 3.766, "highest_filled_state_shares": {"O": 0.94, "Si": 0.0, "Hf": 0.04, "In": 0.02, "Nd": 0.0}, "lowest_empty_state_shares": {"O": 0.56, "Si": 0.02, "Hf": 0.13, "In": 0.26, "Nd": 0.03}, "threshold_shift_V": -0.366, "largest_force_left_eV_per_angstrom": 0.437, "dopants": {"In": {"effective_coordination_number": 5.47, "oxygen_bond_angstrom": 2.156, "share_of_its_oxygens_on_Si": 0.16, "share_of_its_oxygens_on_Hf": 0.74}, "Nd": {"effective_coordination_number": 5.16, "oxygen_bond_angstrom": 2.359, "share_of_its_oxygens_on_Si": 0.5, "share_of_its_oxygens_on_Hf": 0.5}}, "Si_O_Si_bridges": 43, "oxygens_on_one_Si": 10, "O_O_bonds": 0}, "structure_from_the_learned_potentials": {"cell_angstrom": [10.5, 10.5, 29.0], "elements": "O O O O O O O O O Si O O Si Si O Si Si Si O O O O O O O Si O O O O O Si O O O O O O O O O O Si Si Si O Si O O O Si O O O Si Si O O Si Si Si O Si O Si Si O O Si O Si Si O Hf O O Hf Hf Hf O O Hf Hf O O O O Hf O O O O Hf Hf Hf Hf Hf O O O O Hf Hf O O O Hf O Hf O O O Hf Hf O O Hf O O Hf O Hf O O O Hf Hf O O O O O O Hf O O O O O O O O O O O O In O O Nd O O Nd O O O In O Nd Nd O In O In", "tags": "01101110110101000101001000100111001000011100110111111101000100000100111121112212122111121122111111222112222212221121222222121221111122122212111111111111111111111111", "positions_angstrom": [[2.528, 2.356, 7.673], [2.164, 7.706, 10.881], [8.784, 9.964, 10.568], [9.384, 2.866, 5.4], [0.68, 1.073, 12.51], [10.174, 3.436, 11.655], [7.197, 2.839, 12.849], [5.701, 1.542, 8.058], [0.395, 8.289, 12.738], [2.323, 8.549, 9.496], [9.777, 0.232, 5.67], [8.29, 5.355, 12.148], [1.121, 2.605, 8.447], [0.346, 8.077, 14.344], [4.651, 5.591, 5.13], [5.046, 5.304, 8.285], [5.757, 1.38, 6.445], [10.01, 9.384, 9.622], [10.267, 6.33, 7.486], [7.06, 2.348, 15.366], [6.161, 8.542, 7.788], [0.676, 4.146, 8.29], [6.318, 8.752, 10.374], [8.3, 8.687, 6.118], [2.06, 7.514, 8.271], [2.782, 2.344, 6.054], [10.114, 7.857, 10.209], [6.246, 7.569, 5.345], [6.214, 5.723, 7.253], [0.394, 5.86, 11.709], [1.154, 9.719, 9.521], [9.602, 4.908, 11.339], [2.756, 3.814, 5.366], [6.211, 10.37, 5.971], [6.521, 2.019, 10.464], [10.495, 1.789, 7.605], [9.468, 9.701, 8.124], [2.093, 6.323, 5.961], [4.251, 1.66, 5.832], [3.889, 9.012, 9.31], [1.158, 2.141, 9.978], [9.089, 3.794, 14.562], [6.706, 8.83, 6.291], [8.045, 3.649, 5.986], [0.639, 7.419, 11.418], [3.999, 2.477, 10.177], [3.29, 5.213, 5.949], [0.198, 4.423, 16.454], [1.225, 9.218, 15.058], [5.026, 6.627, 9.31], [3.865, 3.049, 11.731], [5.648, 4.05, 9.068], [7.628, 8.301, 12.499], [6.856, 0.207, 12.255], [1.117, 7.121, 7.0], [6.348, 1.735, 12.048], [1.428, 1.684, 5.405], [7.371, 4.934, 5.158], [9.78, 4.975, 8.252], [0.892, 2.318, 11.606], [6.162, 5.963, 5.647], [6.855, 2.518, 6.01], [9.676, 9.382, 6.554], [8.59, 4.231, 7.426], [10.389, 1.69, 5.974], [5.342, 8.262, 9.159], [3.717, 4.89, 7.479], [0.492, 8.458, 6.308], [7.459, 9.446, 11.376], [9.235, 5.135, 9.752], [5.417, 2.474, 9.373], [7.558, 3.5, 14.283], [3.499, 9.068, 23.87], [1.664, 0.476, 15.815], [3.603, 2.73, 19.908], [3.521, 10.246, 16.401], [1.75, 2.667, 23.439], [1.751, 7.916, 23.437], [0.281, 4.293, 18.419], [7.002, 6.627, 23.806], [4.976, 8.147, 17.938], [3.499, 5.252, 22.339], [5.25, 7.915, 23.438], [10.459, 0.265, 20.212], [8.322, 2.537, 17.933], [2.3, 3.136, 12.17], [6.953, 5.465, 20.218], [0.004, 0.003, 22.339], [3.558, 8.063, 19.976], [1.62, 0.465, 17.988], [10.498, 3.818, 23.863], [5.249, 9.383, 22.05], [1.802, 1.736, 19.669], [5.282, 1.564, 19.736], [5.204, 6.879, 19.684], [8.44, 1.232, 16.399], [6.996, 4.083, 18.624], [5.552, 5.54, 18.076], [0.001, 6.628, 23.806], [3.502, 1.378, 23.812], [1.751, 4.132, 22.048], [6.767, 9.118, 17.77], [3.481, 9.519, 18.361], [8.753, 9.386, 22.046], [1.753, 1.405, 21.858], [8.754, 6.657, 21.852], [8.75, 2.665, 23.432], [0.001, 9.07, 23.864], [8.678, 1.416, 19.76], [6.998, 3.816, 23.859], [5.247, 1.404, 21.852], [7.002, 1.376, 23.803], [8.737, 6.634, 19.797], [1.794, 6.981, 19.72], [5.25, 6.654, 21.854], [2.681, 2.08, 15.246], [5.249, 2.666, 23.433], [8.75, 4.135, 22.044], [8.756, 1.407, 21.85], [10.5, 5.251, 22.337], [1.753, 6.654, 21.854], [7.001, 0.0, 22.337], [8.66, 10.385, 18.072], [3.5, 3.819, 23.865], [3.772, 4.805, 16.099], [7.0, 5.252, 22.337], [3.5, 0.001, 22.343], [10.26, 7.876, 19.586], [5.394, 2.901, 17.995], [0.01, 5.467, 20.208], [3.639, 5.554, 20.118], [3.46, 0.241, 20.045], [1.753, 9.38, 22.046], [8.752, 7.918, 23.434], [7.019, 0.257, 20.232], [3.5, 6.627, 23.809], [0.001, 1.377, 23.809], [5.248, 4.133, 22.043], [10.402, 2.708, 19.686], [7.001, 9.068, 23.863], [5.412, 0.224, 18.144], [5.586, 7.335, 14.216], [7.002, 2.779, 20.098], [1.886, 3.072, 18.114], [1.793, 5.652, 18.294], [8.715, 5.287, 18.208], [5.389, 6.161, 15.932], [1.806, 8.398, 18.193], [10.257, 1.092, 15.912], [6.176, 6.064, 12.264], [0.736, 6.526, 14.72], [6.732, 4.883, 14.643], [1.805, 4.29, 14.849], [7.075, 10.212, 15.915], [4.79, 1.902, 12.563], [4.558, 4.47, 12.016], [0.09, 9.566, 18.496], [9.305, 8.182, 14.912], [4.837, 1.584, 15.982], [9.09, 5.839, 15.654], [7.199, 7.925, 19.366], [3.602, 4.316, 18.283], [7.142, 7.527, 16.492], [7.267, 8.588, 14.542]]}, "structure_after_r2SCAN": {"cell_angstrom": [10.5, 10.5, 29.0], "elements": "O O O O O O O O O Si O O Si Si O Si Si Si O O O O O O O Si O O O O O Si O O O O O O O O O O Si Si Si O Si O O O Si O O O Si Si O O Si Si Si O Si O Si Si O O Si O Si Si O Hf O O Hf Hf Hf O O Hf Hf O O O O Hf O O O O Hf Hf Hf Hf Hf O O O O Hf Hf O O O Hf O Hf O O O Hf Hf O O Hf O O Hf O Hf O O O Hf Hf O O O O O O Hf O O O O O O O O O O O O In O O Nd O O Nd O O O In O Nd Nd O In O In", "tags": "01101110110101000101001000100111001000011100110111111101000100000100111121112212122111121122111111222112222212221121222222121221111122122212111111111111111111111111", "positions_angstrom": [[2.528, 2.356, 7.673], [2.25, 7.745, 10.822], [8.931, 9.869, 10.574], [9.384, 2.866, 5.4], [1.056, 1.008, 12.698], [10.362, 3.279, 11.773], [7.34, 2.949, 12.418], [5.701, 1.542, 8.058], [0.169, 7.995, 12.416], [2.383, 8.586, 9.448], [9.777, 0.232, 5.67], [8.83, 5.311, 12.424], [1.121, 2.605, 8.447], [0.501, 7.75, 13.977], [4.651, 5.591, 5.13], [5.046, 5.304, 8.285], [5.757, 1.38, 6.445], [10.084, 9.312, 9.56], [10.267, 6.33, 7.486], [6.816, 1.9, 14.65], [6.161, 8.542, 7.788], [0.676, 4.146, 8.29], [6.36, 8.812, 10.307], [8.3, 8.687, 6.118], [2.06, 7.514, 8.271], [2.782, 2.344, 6.054], [10.223, 7.724, 9.922], [6.246, 7.569, 5.345], [6.214, 5.723, 7.253], [0.741, 5.645, 11.252], [1.197, 9.738, 9.495], [9.87, 4.76, 11.328], [2.756, 3.814, 5.366], [6.211, 10.37, 5.971], [6.584, 1.874, 10.313], [10.495, 1.789, 7.605], [9.468, 9.701, 8.124], [2.093, 6.323, 5.961], [4.251, 1.66, 5.832], [3.93, 9.057, 9.246], [1.201, 2.076, 9.988], [9.013, 2.916, 14.562], [6.706, 8.83, 6.291], [8.045, 3.649, 5.986], [0.728, 7.246, 11.136], [4.053, 2.464, 10.134], [3.29, 5.213, 5.949], [0.363, 4.084, 15.826], [1.549, 8.86, 14.39], [5.024, 6.637, 9.295], [4.031, 3.002, 11.689], [5.686, 4.058, 9.068], [7.743, 8.128, 12.308], [7.044, 0.156, 12.191], [1.117, 7.121, 7.0], [6.485, 1.649, 11.901], [1.428, 1.684, 5.405], [7.371, 4.934, 5.158], [9.78, 4.975, 8.252], [1.101, 2.198, 11.651], [6.162, 5.963, 5.647], [6.855, 2.518, 6.01], [9.676, 9.382, 6.554], [8.59, 4.231, 7.426], [10.389, 1.69, 5.974], [5.363, 8.265, 9.155], [3.717, 4.89, 7.479], [0.492, 8.458, 6.308], [7.556, 9.36, 11.302], [9.228, 4.958, 9.803], [5.461, 2.474, 9.333], [7.546, 3.174, 14.01], [3.595, 8.66, 23.201], [1.757, 0.28, 14.871], [3.674, 2.356, 19.334], [3.546, 9.927, 15.644], [1.846, 2.26, 22.771], [1.846, 7.509, 22.769], [0.367, 3.95, 17.802], [7.098, 6.219, 23.138], [5.082, 7.842, 17.252], [3.595, 4.845, 21.67], [5.346, 7.508, 22.77], [10.599, -0.132, 19.512], [8.416, 2.214, 17.298], [2.466, 3.087, 12.123], [7.138, 5.039, 19.603], [0.099, -0.405, 21.67], [3.582, 7.711, 19.254], [1.818, 0.168, 17.291], [10.594, 3.41, 23.194], [5.344, 8.975, 21.381], [1.879, 1.33, 19.017], [5.325, 1.246, 19.123], [5.251, 6.58, 19.11], [8.562, 1.087, 15.67], [7.11, 3.729, 18.028], [5.698, 5.226, 17.604], [0.097, 6.221, 23.137], [3.597, 0.97, 23.143], [1.846, 3.724, 21.379], [6.918, 9.016, 17.501], [3.5, 9.198, 17.615], [8.848, 8.979, 21.377], [1.848, 0.997, 21.189], [8.849, 6.25, 21.183], [8.846, 2.258, 22.764], [0.097, 8.662, 23.195], [8.818, 1.047, 19.093], [7.093, 3.408, 23.19], [5.342, 0.996, 21.183], [7.097, 0.969, 23.134], [8.792, 6.323, 19.111], [1.777, 6.692, 19.042], [5.346, 6.247, 21.186], [2.844, 1.977, 14.795], [5.344, 2.258, 22.764], [8.845, 3.727, 21.376], [8.851, 0.999, 21.181], [10.595, 4.844, 21.669], [1.848, 6.246, 21.186], [7.096, -0.408, 21.668], [8.758, 10.118, 17.509], [3.596, 3.411, 23.197], [3.951, 4.766, 15.685], [7.095, 4.844, 21.669], [3.596, -0.407, 21.675], [10.276, 7.578, 18.758], [5.459, 2.608, 17.412], [0.075, 5.155, 19.549], [3.73, 5.186, 19.517], [3.515, -0.149, 19.401], [1.849, 8.973, 21.377], [8.847, 7.511, 22.766], [7.08, -0.217, 19.474], [3.596, 6.219, 23.141], [0.096, 0.969, 23.141], [5.343, 3.725, 21.375], [10.467, 2.342, 19.035], [7.096, 8.66, 23.194], [5.366, -0.08, 17.546], [5.862, 7.089, 13.926], [7.104, 2.353, 19.461], [1.993, 2.775, 17.567], [1.862, 5.339, 17.672], [8.819, 4.941, 17.528], [5.517, 6.196, 15.737], [1.857, 8.047, 17.453], [10.347, 0.37, 15.469], [6.531, 5.766, 12.253], [0.909, 6.194, 14.187], [7.012, 4.643, 14.435], [2.173, 4.214, 14.462], [7.158, 10.03, 15.518], [4.944, 1.815, 12.454], [4.707, 4.409, 12.006], [0.187, 9.299, 17.589], [9.585, 7.844, 14.789], [4.85, 1.247, 15.536], [9.276, 5.463, 15.096], [7.158, 7.582, 18.971], [3.704, 3.999, 17.742], [7.443, 7.342, 16.256], [7.555, 8.342, 14.372]]}, "notes_on_the_results": {"known_limit": "Where our DFT code holds a lanthanide's 4f shell in the core, it uses pslibrary's PAW files with an added f projector. That projector was set by agreement with VASP, so a repeat in VASP isn't wholly independent. "}, "run_times": ["melt and quench of 2 cells with the learned potential PET-MAD, 64 runs (164 atoms): 2,757 to 4,960 s each on 4 vCPUs (AMD EPYC, Intel Xeon).", "r²SCAN relaxation in our DFT code, 127 runs (164 atoms): 118 to 1,465 s each on 16 vCPUs (AMD EPYC, Intel Xeon).", "HSE06 single point in our DFT code, 4 runs (164 atoms): 840 to 1,235 s each on 16 vCPUs (Intel Xeon)."]}